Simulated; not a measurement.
{"formula": "Ti4Mn2Ga5", "space_group": "P2/m", "property": "plasma frequency and Fermi velocity", "method": {"name": "r²SCAN", "program": "The DFT code and BoltzTraP2 26.3.1", "known_error": "In our tests on 28 metals, its plasma frequencies missed the measured ones by 13% in the median and were mostly too high, most of all in the magnets Fe and FeSn, at 1.7 and 2.6 times the measured."}, "notes": ["BoltzTraP2 interpolated the bands from 9716 irreducible k-points. The sums over the Fermi surface are at 300 K, without spin–orbit coupling. The plasma frequency is Drude's, unscreened. All electrons are taken to have one mean free path λ, which isn't calculated. Correlations that make electrons heavier are left out.", "These are the figures of the magnetic order that is given, and can change much with that order.", "The remaining notes are on the crystal's structure and ground state.", "r²SCAN can give a metal moments that are too large, or that the real one lacks, and can choose the wrong order."], "caution": "The crystal's structure or ground state is in some doubt; see the notes after the results.", "structure": {"cell": {"a": 6.831, "b": 2.824, "c": 8.924, "beta": 95.25}, "sites": [["Ti", "2m", 0.2046, 0, 0.5585], ["Ti", "2m", 0.3388, 0, 0.1091], ["Mn", "2n", 0.4455, 0.5, 0.3699], ["Ga", "1b", 0, 0.5, 0], ["Ga", "2n", 0.0769, 0.5, 0.2959], ["Ga", "2n", 0.31, 0.5, 0.8342]], "relaxed_in": "r²SCAN", "starting_structure": "a calculated one from the Alexandria database"}, "values": {"plasma_frequency_eV": 1.62, "rms_fermi_velocity_1e5_m_per_s": 1.72, "resistivity_times_mean_free_path_1e-16_ohm_m2": 35.1, "lowest_plasma_frequency_eV": 1.42, "highest_plasma_frequency_eV": 1.86, "resistivity_times_mean_free_path_along_best_axis_1e-16_ohm_m2": 27.2, "resistivity_times_mean_free_path_along_worst_axis_1e-16_ohm_m2": 42.8}, "ground_state": {"method": "r²SCAN", "program": "dft", "energy_above_hull_meV_per_atom": 120, "magnetic_order": "antiferromagnetic"}, "notes_on_the_results": {"notes": ["The plasma frequency is 1.86 eV along b, 1.54 at 23° from a and 1.42 at 11° from [101], with a root mean square of 1.62. On their own k-mesh, these sums have 0.53 states per eV and atom at the Fermi level.", "The resistivity times λ is 27.2 × 10⁻¹⁶ Ω m² along b, 39.7 at 5° from [10−1] and 42.8 at 20° from [101], with a harmonic mean of 35.1.", "The remaining notes are on the crystal's structure and ground state.", "The crystal's relaxation moved far from the starting structure.", "Against the structure on which the magnetic orders were first compared, the lowest one's relaxation strains the crystal by up to 1.1% and shifts atoms by up to 0.08 Å."]}, "run_times": {"this_property": ["r²SCAN single point with band energies, 39 runs (22 atoms, 320 k-points, spin-polarised): from 69 s (bands at 164 k-points) to 4.1 min (bands at 486 k-points) on 16 vCPUs, summing to 1.7 h.", "BoltzTraP2, band interpolation and Boltzmann transport, 4 runs (22 atoms, 24 bands): from 3 s (69 irreducible k-points) to 10 s (1,214 irreducible k-points) on 4 vCPUs (AMD EPYC), summing to 20 s.", "BoltzTraP2, band interpolation and Boltzmann transport, 2 runs (22 atoms, 24 bands): 58 s (3,554 irreducible k-points) and 5.2 min (9,716 irreducible k-points) on 32 vCPUs (AMD EPYC).", "Together these used 30 vCPU-hours."]}}